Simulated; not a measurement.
{"formula": "Zr5VAu2", "space_group": "P-4m2", "property": "Mössbauer parameters", "of": {"nucleus": "197Au"}, "method": {"name": "r²SCAN", "program": "dft", "known_error": "Those of linear gold(I) were 11 to 38% too small, and those of square-planar gold(III) up to 1.9 mm/s off, most of all where the measured one is near zero. These runs use the DFT code's usual PAW data, as the ground state did."}, "notes": ["The hyperfine field rests on the calculated magnetic order, leaves out its orbital and dipolar parts, which can be as large, and isn't given as a value. It has hardly been tested at this nucleus, and may be several times off.", "Spin–orbit coupling is left out, which can move the gradients at and beside Au. In our tests it moved some heavy elements' by next to nothing, and Bi's in Bi₂Se₃ by over half.", "The gradients are those of the magnetic state, whose order, uneven filling of the orbitals or slight distortion can give a site a gradient or an asymmetry that the structure's symmetry forbids.", "A range runs over a site's atoms, which the magnetic state makes differ.", "The line was fitted to shifts from −1.47 to +2.45 mm/s, so one outside that range may be further off.", "The remaining notes are on the crystal's structure and ground state.", "r²SCAN can give a metal moments that are too large, or that the real one lacks, and can choose the wrong order."], "values": {"sites": {"Au": {"isomer_shift_mm_per_s": null, "quadrupole_splitting_mm_per_s": {"from": -0.22, "to": 0.23}, "Vzz_1e21_V_per_m2": {"from": -1.95, "to": 2.13}, "asymmetry": {"from": 0.28, "to": 0.74}, "contact_hyperfine_field_T": null}}}, "structure": {"cell": {"a": 5.414, "c": 5.457}, "sites": [["Zr", "1a", 0, 0, 0], ["Zr", "4k", 0.2468, 0.5, 0.2609], ["V", "1d", 0, 0, 0.5], ["Au", "2g", 0, 0.5, 0.7598]], "relaxed_in": "r²SCAN", "starting_structure": "a calculated one from the Open Quantum Materials Database"}, "ground_state": {"method": "r²SCAN", "program": "dft", "energy_above_hull_meV_per_atom": 31, "magnetic_order": "antiferromagnetic"}, "notes_on_the_results": {"notes": ["The parameters are for atoms at rest. Velocities are for the γ ray of 77.3 keV. The splitting has the sign of eQVzz, for the ground level's tabulated quadrupole moment Q of +547 mb (Stone, IAEA, INDC(NDS)-0833, 2021).", "At Au the isomer shift comes out as +5.01 to +5.04 mm/s.", "At Au the calculation gives a contact hyperfine field of size 0.0 to 22.9 T.", "By Löwdin's projections in the DFT code, Au's d orbitals hold 9.46 electrons, and dxy + dx²−y² − (dxz + dyz)/2 − dz² is −0.01, with z along the axis of Vzz. These counts move charge from anions to cations, so they compare only between sites with like neighbours, and to about 0.03 electron. A positive imbalance makes Vzz more positive, but uneven p orbitals, which aren't counted, often outweigh it.", "The isomer shift is against a source in Pt, from the density at the nucleus by a straight line that is fitted to the measured shifts of 12 sites. It misses those by nearly a fifth of their range, so the shift isn't given as a value."]}, "run_times": {"this_property": ["r²SCAN single point with electric field gradients (16 atoms, 600 k-points, spin-polarised): 4.8 min on 16 vCPUs (Intel Xeon).", "r²SCAN single point with electric field gradients on a coarser k-mesh as a check (16 atoms, 300 k-points, spin-polarised): 4.3 min on 16 vCPUs (Intel Xeon).", "r²SCAN single point (16 atoms, 300 k-points, spin-polarised): 2.8 min on 16 vCPUs (AMD EPYC).", "Together these used 3.2 vCPU-hours."]}}